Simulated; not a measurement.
{"formula": "MgWO4", "space_group": "P2/c", "property": "the elastic constants, and the bulk, shear and Young's moduli", "method": {"name": "small strains, starting from the crystal as relaxed in LDA", "program": "our DFT code", "run_in": "LDA", "as_run": ["Our DFT code strained the relaxed crystal, in LDA."], "in_general": "The cell is strained slightly along each independent direction, its atoms are relaxed, and the elastic constants are read from the stresses, in the ground state's own method and magnetic order. The moduli are Hill's means for a dense polycrystal at 0 K. They say how a perfect crystal gives at first, and nothing of when it yields or breaks. Our DFT code, VASP or ABINIT gives the forces and stresses, and our own scripts fit the constants to them. Outside our DFT code they also relax the atoms, and they correct VASP's stress for its cutoff."}, "notes": ["Our DFT code strained the relaxed crystal, in LDA."], "structure": {"cell": {"a": 4.634, "b": 5.617, "c": 4.876, "beta": 90.38}, "sites": [["Mg", "2e", 0, 0.1698, 0.25], ["W", "2f", 0.5, 0.6822, 0.25], ["O", "4g", 0.241, 0.121, 0.5989], ["O", "4g", 0.283, 0.3932, 0.066]], "relaxed_in": "LDA", "starting_structure": "a measured one from the Crystallography Open Database"}, "values": {"bulk_modulus_in_GPa": 157, "shear_modulus_in_GPa": 72, "Young's_modulus_in_GPa": 188}, "notes_on_the_results": {"notes": ["Elastic constants in GPa (atoms relaxed under strains of about 1%, x along a and y in the plane of a and b): C₁₁ = 233, C₁₂ = 115, C₁₃ = 111, C₂₂ = 242, C₂₃ = 99.4, C₃₃ = 301, C₄₄ = 81.4, C₅₅ = 94.4, C₆₆ = 54.8, C₁₅ = 11.8, C₂₅ = −5.1, C₃₅ = 29.8, C₄₆ = −21.1.", "A polycrystal, by Hill's mean: bulk modulus 157 GPa, shear modulus 72.2 GPa, Young's modulus 188 GPa, Poisson's ratio 0.30."]}, "run_times": {"this_calculation": ["Our DFT code, LDA relaxation in a fixed cell for the elastic constants, 5 runs (12 atoms, 144 k-points): from 10 s (1 step) to 68 s (6 steps) on 4 vCPUs, summing to 4.3 min.", "Our DFT code, LDA relaxation in a fixed cell for the elastic constants, 4 runs (12 atoms, 144 k-points): from 11 s (8 steps) to 36 s (7 steps) on 16 vCPUs (AMD EPYC), summing to 72 s.", "Together these used 36 vCPU-minutes."]}}